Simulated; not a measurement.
{"formula": "RuPt2Al3", "space_group": "P4/mmm", "property": "relaxed structure and formation energy", "method": {"name": "r²SCAN", "program": "our DFT code", "known_error": "On alloys and other crystals with few anions or none in our tests, it missed measured formation enthalpies by 0.05 eV per atom and volumes by 1.5% on average. Its competing phases and elements may have used any of our builds. Put on one zero, their energies agreed within 0.13 meV per atom in nine of ten, but about one magnetic run in fifty ended in another state."}, "notes": ["A learned potential took the relaxation's first steps, and DFT finished it. No distortion of lower symmetry was looked for, except any that an order of spins or orbitals brings, so the crystal may be unstable against one.", "The values with spin–orbit coupling rest on a further run, with no atom moved. All the others leave it out. In our tests on six compounds, our DFT code and VASP differed by 0.01 eV per atom on average in the coupling's effect on the formation energy.", "The hull is built from a list of measured and predicted phases of these elements, in the same method. Most of those were relaxed by a learned potential and then loosely by DFT, which in a few left the potential's cell as it was.", "In our tests the cohesive energies of 22 transition metals missed by 0.4 eV per atom on average, and a compound carries its elements' errors in proportion.", "The states at the Fermi level are averaged over about 0.1 eV.", "A label such as Al1 counts that element's sites, in the structure's order.", "The formation energy is relative to hcp Ru, fcc Pt and fcc Al.", "Our list of phases has no other structure of this formula, so none was compared."], "values": {"formation_energy_eV_per_atom": -0.984, "energy_above_hull_meV_per_atom": 59, "cohesive_energy_eV_per_atom": 5.72, "band_gap_eV": 0.0, "states_at_fermi_level_per_eV_per_atom": 0.22, "unenhanced_sommerfeld_coefficient_mJ_per_K2_per_mol_of_atoms": 0.52, "density_g_per_cm3": 11.37, "volume_Å3_per_atom": 13.92, "magnetic_order": "none", "formation_energy_with_spin_orbit_eV_per_atom": -0.961, "band_gap_with_spin_orbit_eV": 0.0, "states_at_fermi_level_with_spin_orbit_per_eV_per_atom": 0.23, "dimensions_of_bonding": 3, "is_polar": false, "nearest_neighbours_Å": {"Ru–Al": 2.58, "Pt–Al": 2.62}, "neighbours": {"Ru": "8 Al at 2.58 Å, 2 Pt at 2.92 Å and 4 Ru at 3.10 Å", "Pt": "8 Al (4 at 2.62 and 4 at 2.69 Å), 5 Pt (1 at 2.87 and 4 at 3.10 Å) and 1 Ru at 2.92 Å", "Al1": "8 Pt at 2.62 Å and 2 Al at 2.99 Å", "Al2": "4 Ru at 2.58 Å, 4 Pt at 2.69 Å and 2 Al at 2.73 and 2.99 Å"}, "lowest_mixture_of_other_formulas": [{"formula": "RuPtAl2", "space_group": "P4/mmm", "share_of_atoms": 0.667, "formation_energy_eV_per_atom": -1.01, "structure_is_from": "OQMD"}, {"formula": "PtAl", "space_group": "P2_13", "share_of_atoms": 0.333, "formation_energy_eV_per_atom": -1.11, "structure_is_from": "the Materials Project"}], "energy_above_that_mixture_meV_per_atom": 59}, "structure": {"cell": {"a": 3.096, "c": 8.714}, "sites": [["Ru", "1a", 0, 0, 0], ["Pt", "2g", 0, 0, 0.3352], ["Al", "1d", 0.5, 0.5, 0.5], ["Al", "2h", 0.5, 0.5, 0.1565]], "relaxed_in": "r²SCAN", "before_relaxation": {"source": "a calculated one from the Alexandria database", "space_group": "P4/mmm", "cell": {"a": 3.118, "c": 8.78}, "sites": [["Ru", "1a", 0, 0, 0], ["Pt", "2g", 0, 0, 0.335], ["Al", "1d", 0.5, 0.5, 0.5], ["Al", "2h", 0.5, 0.5, 0.1568]]}}, "notes_on_the_results": {"notes": ["No lower state came from starting with parallel spins."]}, "run_times": {"relaxation_and_ground_state": ["The learned potential PET-MAD, first guess at the structure, which DFT may not use (6 atoms): 10 s on 4 vCPUs (AMD EPYC).", "Our DFT code, r²SCAN single point, 5 runs (6 atoms): from 6 s (384 k-points, light settings) to 9 s (968 k-points) on 4 vCPUs (AMD EPYC), summing to 39 s.", "Our DFT code, r²SCAN relaxation (6 atoms, 432 k-points, 5 steps): 8 s on 4 vCPUs (AMD EPYC).", "Our DFT code, r²SCAN single point with band energies (6 atoms, 486 k-points, bands at 247 k-points): 11 s on 4 vCPUs (AMD EPYC).", "Our DFT code, r²SCAN single point with density of states (6 atoms, 288 k-points, 2,304-point k-mesh for the density of states): 11 s on 4 vCPUs (AMD EPYC).", "Our DFT code, r²SCAN+SOC single point with density of states (6 atoms, 288 k-points, 2,304-point k-mesh for the density of states): 16 s on 16 vCPUs (AMD EPYC).", "Together these used 9.5 vCPU-minutes."]}}